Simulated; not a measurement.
{"property": "migration barrier of a dopant or an impurity", "host": "Cu", "host_structure": "fcc", "guest": "Ag", "defect": "Ag on a site of Cu, paired with a vacancy of Cu", "definition": "The highest point of the lowest path that was found on which the guest can travel without end in at least one direction, counted from the defect's lowest form (a form is a relaxed local minimum). As for diffusion in equilibrium, the path needn't pass through that form, though a guest that starts there has to get out of it first. Only paths on which the vacancy stays within 3.6 Å of the guest's site count, so the path has any way that the vacancy needs round the guest as well as their exchange. It leaves out the energy to form the vacancy.", "method": "Plane-wave PAW DFT in our DFT code, on the host's r²SCAN lattice, with the supercell fixed and all atoms free. Forms were relaxed from many starts and joined by climbing-image elastic bands, in r²SCAN at 420 eV, in 108 sites with 2×2×2 k-points. In all it took 7 relaxations and 9 bands in r²SCAN. r²SCAN's barrier is from single points on the deciding structures, at 520 eV with 4×4×4 k-points. It has no spin polarisation. There is no zero-point, thermal, spin–orbit or added dispersion term.", "known_errors": "r²SCAN missed 10 measured activation energies of solutes in Cu and Al by 0.23 eV on average (at worst 0.56 too low). No other host was checked. The search can miss a lower form or path. A second one, with other random starts and twice the effort, moved 3 of 97 barriers by over 0.1 eV. VASP, on the same structures, came within 0.02 eV of 18 r²SCAN barriers of closed-shell defects in hosts with a gap, on average, and 0.11 at worst.", "migration_barrier_eV": {"r2SCAN": 0.81}, "r2SCAN_barrier_is_for_travel": "in all three dimensions", "highest_hop_in_which_the_guest_moves": {"top_over_the_lowest_form_eV": {"r2SCAN": 0.62}, "top_over_its_own_lower_end_in_r2SCAN_as_relaxed_eV": 0.64}, "diffusion_by_thermal_vacancies": {"about": "The activation energy is the formation energy, less the binding (positive if they attract), plus the migration barrier, all in r²SCAN.", "r2SCAN_vacancy_formation_eV": 1.18, "r2SCAN_binding_of_the_lowest_pair_eV": 0.16, "r2SCAN_activation_energy_eV": 1.82}, "directions": {"about": "These are r²SCAN's as relaxed, and those by extent count from form A. Directions and planes are in the conventional cell, and stand for their equivalents, which together may span more dimensions than one path does. All but the lowest had a lighter search, and so are upper bounds.", "r2SCAN_barriers_by_extent_of_travel_eV": {"in all three dimensions": 0.84}}, "path": {"about": "Structures and energies here are r²SCAN's as relaxed, before the final single points, and energies count from form A. A letter stands for all of a form's copies by symmetry, and a hop may be taken either way. Up to five of the lowest forms are listed, with those on the path. Other atoms than those named may lie well off their sites.", "forms": {"A": {"r2SCAN_energy_eV": 0.0, "is": "Ag on a site of Cu, with a site of Cu empty 2.5 Å from its own. Nearest to the guest are 11 Cu at 2.55 to 2.69 Å."}, "B": {"r2SCAN_energy_eV": 0.18, "is": "Ag on a site of Cu, with a site of Cu empty 3.6 Å from its own. Nearest to the guest are 12 Cu at 2.58 to 2.60 Å."}}, "hops": [{"hop": 1, "between": ["A", "B"], "largest_moves": "Cu by 2.5 Å", "r2SCAN_energies_along_it_eV": [0.0, 0.18, 0.64, 0.84, 0.7, 0.36, 0.18], "is_the_highest": true}, {"hop": 2, "between": ["A", "A"], "largest_moves": "Ag by 2.2 Å", "r2SCAN_energies_along_it_eV": [0.0, 0.13, 0.48, 0.64, 0.46, 0.14, 0.0]}], "a_sequence_of_hops_that_repeats": [1, 1, 2], "at_the_highest_saddle": "Nearest to the guest are 12 Cu at 2.55 to 2.71 Å."}, "r2SCAN_as_relaxed_by_sites_in_the_supercell_eV": {"108": 0.84}, "structures": {"about": "The cells are the host's r²SCAN ones. The atoms are those within 4.5 Å of the guest, in Å from it, as r²SCAN relaxed them. The saddle needn't lie beside the lowest form.", "space_group": "Fm-3m (225)", "conventional_cell_ang": [[3.577, 0.0, 0.0], [0.0, 3.577, 0.0], [0.0, 0.0, 3.577]], "supercell_ang": [[0.0, 0.0, 10.73], [10.73, 0.0, 0.0], [0.0, 10.73, 0.0]], "lowest_form": ["Ag 0.00 0.00 0.00", "Cu -0.11 1.74 -1.86", "Cu 1.74 -0.11 -1.86", "Cu -0.11 1.74 1.87", "Cu 1.74 -0.11 1.87", "Cu -1.93 1.73 0.00", "Cu 1.73 -1.93 0.00", "Cu -0.09 -1.91 -1.81", "Cu -1.92 -0.10 -1.81", "Cu -1.91 -0.09 1.82", "Cu -0.10 -1.91 1.82", "Cu -1.90 -1.90 0.00", "Cu 3.43 -0.09 0.00", "Cu -0.09 3.43 0.00", "Cu -0.11 -0.11 -3.58", "Cu -0.11 -0.11 3.58", "Cu -3.68 -0.10 0.00", "Cu -0.10 -3.68 0.00", "Cu 3.45 1.68 -1.77", "Cu 1.68 3.45 -1.78", "Cu 1.68 3.45 1.78", "Cu 3.46 1.68 1.78", "Cu 1.69 1.69 -3.59", "Cu 1.69 1.69 3.59", "Cu -1.90 3.48 -1.79", "Cu 3.48 -1.90 -1.79", "Cu -1.90 3.48 1.79", "Cu 3.48 -1.90 1.79", "Cu -1.91 1.69 -3.60", "Cu 1.69 -1.91 -3.60", "Cu 1.69 -1.91 3.60", "Cu -1.91 1.69 3.60", "Cu -3.69 1.69 -1.79", "Cu 1.69 -3.69 -1.79", "Cu -3.69 1.69 1.79", "Cu 1.69 -3.69 1.79", "Cu -1.90 -1.90 -3.58", "Cu -1.90 -1.90 3.58"], "highest_saddle": ["Ag 0.00 0.00 0.00", "Cu 1.74 -0.10 1.87", "Cu 1.74 -0.10 -1.87", "Cu -1.83 1.78 0.00", "Cu 1.73 -1.93 0.00", "Cu -0.12 1.71 -1.97", "Cu -0.12 1.71 1.97", "Cu -1.90 -0.10 -1.82", "Cu -1.90 -0.10 1.82", "Cu -0.09 -1.92 -1.81", "Cu -0.09 -1.92 1.81", "Cu -1.89 -1.91 0.00", "Cu 0.89 2.56 0.00", "Cu 3.43 -0.08 0.00", "Cu -0.10 -0.14 -3.61", "Cu -0.10 -0.14 3.61", "Cu -3.65 -0.09 0.00", "Cu -0.08 -3.71 0.00", "Cu 3.44 1.69 1.78", "Cu 3.44 1.69 -1.78", "Cu -1.86 3.48 -1.80", "Cu -1.86 3.48 1.80", "Cu 3.48 -1.90 1.78", "Cu 3.48 -1.90 -1.78", "Cu 1.71 1.68 3.63", "Cu 1.71 1.68 -3.63", "Cu 1.73 3.51 -1.95", "Cu 1.73 3.51 1.95", "Cu 1.70 -1.92 -3.58", "Cu 1.70 -1.92 3.58", "Cu -3.66 1.69 -1.77", "Cu -3.66 1.69 1.77", "Cu -1.92 1.68 -3.62", "Cu -1.92 1.68 3.62", "Cu 1.69 -3.72 1.78", "Cu 1.69 -3.72 -1.78", "Cu -1.89 -1.91 -3.57", "Cu -1.89 -1.91 3.57", "Cu -3.67 -1.89 -1.77", "Cu -3.67 -1.89 1.77"]}, "warnings_in_any_run_including_those_set_aside": {"cutoff_below_recommended": "The cutoff of 420 eV is below the recommended 500 eV."}, "run_times": ["a stretch of the search, which is many r²SCAN relaxations and elastic bands, in our DFT code, 2 runs (107 atoms): 690 to 6,135 s each on 16 vCPUs (AMD EPYC).", "r²SCAN single point, at the higher cutoff and on the finer mesh, in our DFT code, 5 runs (107 atoms): 436 to 616 s each on 16 vCPUs (AMD EPYC).", "r²SCAN relaxation and single point of a cell without the pair, in our DFT code, 3 runs (107 to 108 atoms): 389 to 702 s each on 16 vCPUs (AMD EPYC)."]}